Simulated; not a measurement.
{"formula": "MnTiWO6", "space_group": "P-31c", "property": "dielectric response", "method": {"name": "r²SCAN+U (U = 1.7 eV on Mn, 1.4 eV on Ti and 3 eV on W) finite displacements for the vibrations and the Born charges, by forces and Berry phases, and HSE06 perturbation theory for the electronic permittivity, at 0 K, in its magnetic order", "program": "dft", "known_error": "In our tests of this method on magnetic insulators in which HSE06 gave a value, most of them with a U, the electronic permittivity was typically 5% from the measured one (12 crystals, whose mean errors reached 10%), and the static one typically 7% (15, many measured at room temperature, whose mean errors reached 21%)."}, "notes": ["Perturbation theory here doesn't take r²SCAN with spin, so the electronic permittivity is HSE06's, on the same structure.", "The indices and the reflectance, at normal incidence, hold well below the gap and above the vibrations, and the polarisability is by Clausius and Mossotti's relation. A single permittivity is a mean over directions, and the single index and the reflectance follow from the mean electronic permittivity. The principal indices are listed lowest first, and the birefringence is their spread.", "Tensors have x along a and y in the plane of a and b, and a Born tensor is that of the atom at its site's listed position, with a row for each direction of the field.", "The listed frequencies are harmonic, at Γ and transverse, with each degenerate set given once, and a negative one is imaginary. Stability away from Γ wasn't calculated.", "The values leave out spin–orbit coupling.", "The remaining notes are on the crystal's structure and ground state.", "In our tests on oxides of divalent Mn or Ni, the gap in r²SCAN with a U was mostly too narrow, by up to 1.8 eV.", "r²SCAN+U can choose the wrong magnetic order, or give one to a crystal that really has none."], "structure": {"cell": {"a": 5.079, "c": 9.189}, "sites": [["Mn", "2b", 0, 0, 0], ["Ti", "2c", "1/3", "2/3", 0.25], ["W", "2d", "2/3", "1/3", 0.25], ["O", "12i", 0.006, 0.3613, 0.6363]], "relaxed_in": "r²SCAN+U (U = 1.7 eV on Mn, 1.4 eV on Ti and 3 eV on W)", "starting_structure": "a calculated one from the Alexandria database"}, "values": {"static_permittivity": null, "electronic_permittivity": 5.17, "ionic_permittivity": null, "refractive_index": 2.27, "principal_refractive_indices": [2.033, 2.384, 2.384], "birefringence": 0.351, "reflectance_below_the_gap": 0.151, "electronic_polarisability_Å3_per_formula_unit": 14.2, "static_permittivity_tensor": null, "electronic_permittivity_tensor": [[5.68, 0, 0], [0, 5.68, 0], [0, 0, 4.13]], "born_charges_e": [{"site": "Mn", "mean": 2.84, "tensor": [[2.68, -0.2, 0], [0.2, 2.68, 0], [0, 0, 3.16]]}, {"site": "Ti", "mean": 5.31, "tensor": [[6.61, 0, 0], [0, 6.61, 0], [0, 0, 2.72]]}, {"site": "W", "mean": 7.55, "tensor": [[8.89, 0, 0], [0, 8.89, 0], [0, 0, 4.89]]}, {"site": "O", "mean": -2.62, "tensor": [[-3.43, -1.1, 0.16], [-1.06, -2.63, -0.83], [0.11, -0.81, -1.79]]}], "infrared_active_frequencies_cm-1": [-84, 147, 169, 176, 214, 234, 284, 354, 422, 448, 473, 570, 593, 646], "permittivity_that_each_adds": null, "other_optical_frequencies_cm-1": [-86, 75, 132, 217, 234, 260, 308, 350, 355, 375, 436, 445, 465, 575, 636, 648, 648, 709, 786, 787], "highest_polar_longitudinal_frequency_cm-1": 767}, "ground_state": {"method": "r²SCAN+U", "program": "dft", "energy_above_hull_meV_per_atom": 61, "magnetic_order": "antiferromagnetic"}, "notes_on_the_results": {"notes": ["The static permittivity is too unsure to count as a result. A vibration at Γ is imaginary, at 86i cm⁻¹, so in r²SCAN+U the crystal would distort, unless zero-point motion or heat holds it. The ions' response holds only at a minimum. Moving the atoms along the vibration at 86i cm⁻¹ would lower the space group to P-3. From the electrons and the real vibrations alone, the static permittivity would be 48.6 in the plane of a and b and 12.3 along c, with a mean of 36.5. That leaves out a polar vibration that came out imaginary or at zero, so a real crystal's value may be far higher for a field along that vibration's dipole.", "The lowest optical vibration's kinetic energy is 56% W and 44% Ti, and the highest one's 100% O.", "The structure's symmetry forbids piezoelectricity.", "For comparison, the crystal was relaxed again and calculated wholly in PBEsol, with a U of 3.9 eV on Mn and 6.2 eV on W. Its volume there is 0.4% smaller. Its gap on the k-mesh is then 2.49 eV. That gives a mean electronic permittivity of 5.93 and no firm static one, with the lowest vibration at 84i cm⁻¹. That relaxation, and any run in PBEsol with phonons or Berry phases, count in this record's times, but not in its values."]}, "run_times": {"this_property": ["r²SCAN+U finite-difference Γ-point phonons with their ground state (18 atoms, 75 k-points, spin-polarised): 3.4 min on 16 vCPUs (Intel Xeon).", "r²SCAN+U single point with Berry-phase polarisation, 10 runs (18 atoms, 144 k-points, spin-polarised): 11 to 53 s each on 16 vCPUs, summing to 4.8 min.", "HSE06 single point (18 atoms, 32 k-points, spin-polarised): 20 s on 16 vCPUs (AMD EPYC).", "HSE06 DFPT permittivity and Born charges with their ground state (18 atoms, 32 k-points, further k-points of its own for the field's response, spin-polarised): 6.9 min on 32 vCPUs (Intel Xeon).", "PBEsol+U single point (18 atoms, 48 k-points, spin-polarised): 9 s on 4 vCPUs (AMD EPYC).", "PBEsol+U single point (18 atoms, 256 k-points, spin-polarised): 10 s on 16 vCPUs (AMD EPYC).", "PBEsol+U relaxation (18 atoms, 48 k-points, spin-polarised, 6 steps): 10 s on 16 vCPUs (AMD EPYC).", "PBEsol+U single point with band energies, 2 runs (18 atoms, 256 k-points, spin-polarised): 11 s (bands at 11 k-points) and 16 s (bands at 72 k-points) on 16 vCPUs (AMD EPYC).", "PBEsol+U DFPT Γ-point phonons, permittivity and Born charges with their ground state (18 atoms, 75 k-points, further k-points of its own for the field's response, spin-polarised): 60 s on 16 vCPUs (AMD EPYC).", "Together these used 6.4 vCPU-hours."]}}